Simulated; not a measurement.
{"formula": "PtAuF6", "space_group": "P-1", "property": "magnetic ordering temperature, exchange couplings and magnons", "method": {"name": "r²SCAN fit to collinear orders' energies, with a classical Monte Carlo", "program": "The DFT code and UppASD 6.0.2", "known_error": "On insulators in our tests, it came within a quarter of the measured ordering temperature for 8 of 17, and was mostly too high."}, "notes": ["The couplings are from the energies of collinear orders, with the relaxed crystal held. 17 runs were made, in cells of up to 32 atoms. The k-meshes have 48 to 90 points.", "The magnons are from linear spin-wave theory without anisotropy.", "The Curie–Weiss temperature is much rougher than an ordering temperature, and can have the wrong sign where couplings compete.", "A coupling's neighbours are the number of such pairs that an atom of its first site has, on average.", "With the same couplings, quantum spins S would have mean-field and Curie–Weiss temperatures (S + 1)/S times as large as these classical ones.", "The values leave out spin–orbit coupling.", "The remaining notes are on the crystal's structure and ground state.", "r²SCAN can choose the wrong magnetic order, or give one to a crystal that really has none."], "caution": "The crystal's structure or ground state is in some doubt; see the notes after the results.", "values": {"neel_temperature_K": 26, "mean_field_temperature_K": 40, "curie_weiss_temperature_K": 29, "model_keeps_the_order": true, "magnon_bandwidth_meV": 34, "fastest_magnon_speed_km_per_s": 6.9, "slowest_magnon_speed_km_per_s": 1.6, "mean_spins_with_what_they_induce_μB": {"Au": 1.0}, "chief_couplings": [{"pair": "Au–Au", "distance_Å": 4.9, "neighbours": 2, "spins": "opposed", "J_meV": -0.04}, {"pair": "Au–Au", "distance_Å": 5.06, "neighbours": 2, "spins": "parallel", "J_meV": 0.71}, {"pair": "Au–Au", "distance_Å": 5.29, "neighbours": 2, "spins": "opposed", "J_meV": -0.42}, {"pair": "Au–Au", "distance_Å": 5.36, "neighbours": 2, "spins": "parallel", "J_meV": 0.51}, {"pair": "Au–Au", "distance_Å": 6.04, "neighbours": 2, "spins": "opposed", "J_meV": -0.17}, {"pair": "Au–Au", "distance_Å": 6.19, "neighbours": 2, "spins": "opposed", "J_meV": -0.05}, {"pair": "Au–Au", "distance_Å": 7.23, "neighbours": 2, "spins": "parallel", "J_meV": 3.26}]}, "structure": {"cell": {"a": 4.901, "b": 5.062, "c": 5.364, "alpha": 92.19, "beta": 108.13, "gamma": 115.92}, "sites": [["Pt", "1a", 0, 0, 0], ["Au", "1g", 0, 0.5, 0.5], ["F", "2i", 0.1529, 0.7579, 0.2193], ["F", "2i", 0.1948, 0.9346, 0.7536], ["F", "2i", 0.3928, 0.3538, 0.2236]], "relaxed_in": "r²SCAN", "starting_structure": "a calculated one from the Open Quantum Materials Database"}, "ground_state": {"method": "r²SCAN", "program": "dft", "energy_above_hull_meV_per_atom": 8, "magnetic_order": "antiferromagnetic"}, "notes_on_the_results": {"notes": ["They are fitted to E = −Σ J e·e over pairs of unit vectors, so a positive J favours parallel spins. There are 7 couplings, out to 7.2 Å, which take in those of longer bonds. The fit misses the energies by 0.01 meV per spin, where those energies span 8.9 meV per spin.", "All of one atom's couplings add up to: Au +10.3 meV. In such a sum each counts as positive where it favours this order. In the model, parallel spins lie 1.3 meV per spin above this order, with the structure held.", "In the model this order is stable against every small turn, so no spiral, canting or other order lies lower.", "The remaining notes are on the crystal's structure and ground state.", "The crystal's relaxation began in space group R-3 with 8 atoms in the primitive cell, and didn't keep that symmetry.", "The crystal lies 8 meV per atom above another structure of this formula, one built by analogy with a form of CuPtF₆, in space group P-1 too but with its atoms arranged differently.", "Without a U, the gap in r²SCAN of a compound with moments on an open d shell can be several times too narrow."]}, "run_times": {"this_property": ["r²SCAN single point, 17 runs (spin-polarised): from 10 s (16 atoms, 90 k-points) to 29 s (32 atoms, 48 k-points) on 16 vCPUs (AMD EPYC), summing to 6.0 min.", "UppASD, classical Heisenberg Monte Carlo temperature scan with the model's ground state and spin waves (2 spins and 14 couplings per cell, supercells of some thousands of spins): 22 s on 16 vCPUs (AMD EPYC).", "Together these used 1.7 vCPU-hours."]}}